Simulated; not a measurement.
{"formula": "LaPtAu2", "space_group": "C2/c", "property": "relaxed structure and formation energy", "method": {"name": "r²SCAN", "program": "our DFT code", "known_error": "On alloys and other crystals with few anions or none in our tests, it missed measured formation enthalpies by 0.05 eV per atom and volumes by 1.5% on average. Its competing phases and elements may have used any of our builds. Put on one zero, their energies agreed within 0.13 meV per atom in nine of ten, but about one magnetic run in fifty ended in another state."}, "notes": ["A learned potential took the relaxation's first steps, and DFT finished it. No distortion of lower symmetry was looked for, except any that an order of spins or orbitals brings, so the crystal may be unstable against one.", "The values with spin–orbit coupling rest on a further run, with no atom moved. All the others leave it out. In our tests on six compounds, our DFT code and VASP differed by 0.01 eV per atom on average in the coupling's effect on the formation energy.", "The hull is built from a list of measured and predicted phases of these elements, in the same method. Most of those were relaxed by a learned potential and then loosely by DFT, which in a few left the potential's cell as it was.", "In our tests the cohesive energies of 22 transition metals missed by 0.4 eV per atom on average, and a compound carries its elements' errors in proportion.", "The states at the Fermi level are averaged over about 0.1 eV.", "The formation energy is relative to double hcp La, fcc Pt and fcc Au.", "Our list of phases has no other structure of this formula, so none was compared."], "caution": "Some of these results are doubtful; see the notes after them.", "values": {"formation_energy_eV_per_atom": -0.852, "energy_above_hull_meV_per_atom": 22, "cohesive_energy_eV_per_atom": 4.97, "band_gap_eV": 0.0, "states_at_fermi_level_per_eV_per_atom": 0.33, "unenhanced_sommerfeld_coefficient_mJ_per_K2_per_mol_of_atoms": 0.78, "density_g_per_cm3": 13.95, "volume_Å3_per_atom": 21.65, "magnetic_order": "none", "formation_energy_with_spin_orbit_eV_per_atom": -0.837, "band_gap_with_spin_orbit_eV": 0.0, "states_at_fermi_level_with_spin_orbit_per_eV_per_atom": 0.35, "dimensions_of_bonding": 3, "is_polar": false, "nearest_neighbours_Å": {"Au–Au": 2.72, "Pt–Pt": 2.74, "La–Pt": 3.1}, "neighbours": {"La": "4 Pt (2 at 3.10 and 2 at 3.12 Å) and 8 Au at 3.16 to 3.31 Å", "Pt": "2 Pt at 2.74 Å, 4 Au (2 at 2.78 and 2 at 2.88 Å) and 4 La (2 at 3.10 and 2 at 3.12 Å)", "Au": "6 Au (1 at 2.72 and 5 at 3.06 to 3.44 Å), 2 Pt at 2.78 and 2.88 Å and 4 La at 3.16 to 3.31 Å"}, "lowest_mixture_of_other_formulas": [{"formula": "La14Au51", "space_group": "P-6", "share_of_atoms": 0.564, "formation_energy_eV_per_atom": -0.712, "structure_is_from": "the Materials Project"}, {"formula": "La7Pt16", "space_group": "I-42m", "share_of_atoms": 0.359, "formation_energy_eV_per_atom": -1.148, "structure_is_by_analogy": true}, {"formula": "LaAu3", "space_group": "P2_1/m", "share_of_atoms": 0.076, "formation_energy_eV_per_atom": -0.774, "structure_is_from": "our own calculations"}], "energy_above_that_mixture_meV_per_atom": 22}, "structure": {"cell": {"a": 5.342, "b": 13.767, "c": 5.354, "beta": 118.36}, "sites": [["La", "4e", 0, 0.1348, 0.25], ["Pt", "4e", 0, 0.7523, 0.25], ["Au", "8f", 0.1747, 0.4213, 0.0916]], "relaxed_in": "r²SCAN", "before_relaxation": {"source": "a calculated one from the Alexandria database", "space_group": "C2/c", "cell": {"a": 5.367, "b": 13.885, "c": 5.362, "beta": 118.1}, "sites": [["La", "4e", 0, 0.1357, 0.25], ["Pt", "4e", 0, 0.7515, 0.25], ["Au", "8f", 0.1768, 0.4216, 0.0941]]}}, "notes_on_the_results": {"notes": ["In a separate calculation of its elastic constants at 0 K, a strain lowered the structure's energy, so it came out mechanically unstable. These values are for it undistorted.", "The relaxed crystal is itself among the listed phases, one from Alexandria.", "No lower state came from starting with parallel or opposed spins."]}, "run_times": {"relaxation_and_ground_state": ["The learned potential PET-MAD, first guess at the structure, which DFT may not use (8 atoms): 12 s on 4 vCPUs (Intel Xeon).", "Our DFT code, r²SCAN single point, 11 runs: from 9 s (8 atoms, 240 k-points, light settings) to 72 s (16 atoms, 135 k-points, spin-polarised, light settings) on 4 vCPUs, summing to 6.4 min.", "Our DFT code, r²SCAN single point (16 atoms, 120 k-points, spin-polarised, light settings): 27 s on 16 vCPUs (AMD EPYC).", "Our DFT code, r²SCAN relaxation (8 atoms, 240 k-points, 6 steps): 38 s on 4 vCPUs (Intel Xeon).", "Our DFT code, r²SCAN single point with band energies (8 atoms, 240 k-points, bands at 330 k-points): 49 s on 16 vCPUs (AMD EPYC).", "Our DFT code, r²SCAN single point with density of states (8 atoms, 160 k-points, 1,280-point k-mesh for the density of states): 19 s on 4 vCPUs (AMD EPYC 9R45).", "Our DFT code, r²SCAN+SOC single point with density of states (8 atoms, 160 k-points, 1,280-point k-mesh for the density of states): 62 s on 16 vCPUs (AMD EPYC).", "Together these used 67 vCPU-minutes."]}}